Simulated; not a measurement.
{"formula": "BaGa2", "space_group": "P6/mmm", "property": "optical response and colour of a metal", "method": {"name": "r²SCAN", "program": "dft", "known_error": "In our tests on 21 metals, its reflectance near 633 nm missed the measured one by 4 percentage points in the median, but by 19 to 28 in copper, TiN and AuAl₂, and in an earlier test by 38 in VN."}, "notes": ["The spectrum is that of independent particles, without local fields or spin–orbit coupling. The free electrons' damping isn't calculated, but taken as 0.1 eV. The transitions between bands are smeared by 0.1 eV, and their lifetimes, which would smooth peaks and dips, are left out.", "A reflectance is a flat surface's at normal incidence, and the colour is that of its mirror reflection in daylight. They and ε are means over polarisations. The film is free-standing and has that mean ε, and the sunlight is AM1.5G. The sphere is far smaller than the wavelength, and a value for a range is a mean over photon energy. The dip is the lowest clear local minimum from 390 to 750 nm, and its place is only rough.", "The lowest plasmon is taken as the first energy at which ε₁ rises through zero with an ε₂ under 2, or under 5 if that zero is sharp. The strongest peak of energy loss can lie far higher."], "caution": "The crystal's structure or ground state is in some doubt; see the notes after the results.", "values": {"unscreened_plasma_energy_of_free_electrons_eV": 2.94, "least_unscreened_plasma_energy_over_polarisations_eV": 1.74, "polarisation_of_plasmon_and_onset": "across c", "lowest_plasmon_eV": 1.99, "interband_onset_eV": null, "width_of_clear_window_above_plasmon_eV": 0.0, "reflectance_percent": {"450 nm": 44, "550 nm": 29, "633 nm": 33, "650 nm": 42}, "permittivity_at_633_nm": {"ε1": 0.76, "ε2": 5.4}, "dip_in_reflectance": {"wavelength_nm": 600, "reflectance_percent": 23}, "interband_ε2": {"0.5 eV": 25, "0.75 eV": 22, "1 eV": 21, "1.25 eV": 29, "1.5 eV": 16, "2 eV": 5.0, "3 eV": 12, "5 eV": 8.0}, "colour_CIELAB": {"L*": 61, "a*": 5, "b*": -18, "C*": 18}, "sunlight_absorbed_by_an_opaque_piece_percent": 53, "daylight_through_a_10_nm_film_percent": 51, "width_of_hyperbolic_range_eV": 0.0, "absorption_of_a_small_sphere_in_water_um2_per_um3": {"400 to 700 nm": 15, "700 to 1350 nm": 5.9}, "mean_interband_ε2_from_800_to_2500_nm": 23}, "structure": {"cell": {"a": 4.411, "c": 5.14}, "sites": [["Ba", "1a", 0, 0, 0], ["Ga", "2d", "1/3", "2/3", 0.5]], "relaxed_in": "r²SCAN", "starting_structure": "a calculated one from the Materials Project"}, "ground_state": {"method": "r²SCAN", "program": "dft", "energy_above_hull_meV_per_atom": 0, "magnetic_order": "none"}, "notes_on_the_results": {"notes": ["The free electrons' plasma energy is 2.94 eV (3.4 across c and 1.7 along c). The plasmon is given for light polarised across c, where the crystal conducts best. That polarisation's ε₁ first rises through zero at 0.79 eV, but with an ε₂ of 30 that is too damped to count as a plasmon. The lowest zero that is sharp, or has little loss, is the plasmon at 1.99 eV. By axis, the lowest plasmons are: 1.99 eV (a zero at 0.79 eV is too damped) across c and none under 8 eV (a zero at 0.39 eV is too damped) along c.", "Up to 8 eV, the mean ε₂ of the transitions between bands has local peaks of 30 at 1.2 eV and 16 at 2.7 eV. For light polarised across c, the ε₂ of the transitions between bands is already over 1 at 0.3 eV, the lowest energy that is looked at, so no onset is given. It is over 1 at the plasmon, so no clear window, in which it would stay under 1, opens there.", "At 633 nm, by axis, ε is −0.98 + 4.4i across c and 4.3 + 7.3i along c. Depending on the polarisation, it reflects 35% across c and 30% along c, a contrast of 4 points by the unrounded values.", "Between 0.5 and 5 eV, a small sphere of it in water absorbs with its most prominent peak at 1.92 eV, where its cross-section for each volume is 32 μm² per μm³ and ε is −2.4 + 4.7i for the polarisation that absorbs most. By 5 eV that cross-section has risen further, to 79. The sphere's plasmon needs ε₁ near −3.5 and a small ε₂.", "From 2.79 eV to 5.00 eV, ε₁ is negative for one polarisation and positive for another, and that is the widest of several such stretches. But to count as hyperbolic it has to be larger in size than ε₂ in both, and no such range is 0.05 eV wide. Within that stretch it comes nearest at 3.76 eV, where ε is −4.9 + 8.3i across c and 7.9 + 8.0i along c.", "The remaining notes are on the crystal's structure and ground state.", "Learned potentials relaxed some other structures of this formula and put them higher, and DFT didn't calculate them, so one may still be lower."]}, "run_times": {"this_property": ["r²SCAN single point with independent-particle optics (3 atoms, 900 k-points, 30 empty bands): 3.1 min on 4 vCPUs (AMD EPYC)."]}}